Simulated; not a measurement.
{"formula": "Ta2AlC", "space_group": "P6_3/mmc", "property": "lattice thermal conductivity", "of": {"temperature_K": 300}, "method": {"name": "the phonons' Boltzmann equation with three-phonon, four-phonon and isotope scattering but none by electrons, and wave-like tunnelling between branches, on forces from r²SCAN", "program": "The DFT code, phono3py 4.13 and FourPhonon 1.3, with our own scripts for the force constants", "known_error": "In our test on six metals, against the lattice's part in published calculations that have the electrons' scattering, three came within 15% and three were about 2 to 4 times too high, and four carbides and nitrides that we checked for their high values were 4 to 9 times too high."}, "notes": ["The crystal is taken as perfectly ordered, and any mixing of its elements on one kind of site, as in a solid solution, would usually lower the conductivity, and greatly if their masses differ widely.", "The conductivity is a mean over directions, for the perfect lattice as it is at 0 K, whether or not that survives to this temperature.", "The force constants were fitted to the forces in 78 randomly displaced supercells, without the long-range forces of Born charges, which need a gap.", "In r²SCAN the crystal has no gap, or one of under 0.1 eV. Heat that electrons carry, which is most of a good metal's, is left out, and so is their scattering of phonons. In our test, InAs, InSb and black phosphorus, whose calculated gaps are under 0.1 eV, came within 13% of their measured conductivities. Cu, TiC and θ-TaN came within 15% of the lattice's part in published calculations that have that scattering, but W was 4 times as high. Al was about 2 to 3.5 times as high as published even without it. TiN, HfN, TaC and NbC, which were checked for their high values, were 4 to 9 times as high as published lattice parts.", "The strongest bonds set the cubic forces' share, which says little of a loosely held atom.", "The carriers' medians are weighted by the heat that each mode carries, and that of the free path needn't be the product of the other two. These medians follow whichever modes still carry the heat, so more scattering can raise them.", "The carriers' speed along a direction is only its part that way, and the figures that name no direction are of the mean.", "Branches are counted from the lowest at each wavevector.", "The phonons' mesh has 1,805 wavevectors, and a listed mode's share of the heat is that of all its equivalent wavevectors together. The modes nearest Γ also stand for the longer waves that the mesh misses, so their shares, and those of the lowest frequencies, depend on the mesh.", "The grains' walls are taken to scatter every phonon.", "The heat capacity and the diffusivity too are the vibrations' alone.", "The supercells' electrons are smeared by 0.2 eV, which weakens any anomaly that comes from the Fermi surface.", "Wavevectors q are in the reciprocal axes of the conventional cell.", "The values leave out spin–orbit coupling."], "caution": "Some of these results are doubtful; see the notes after them.", "structure": {"cell": {"a": 3.075, "c": 13.931}, "sites": [["Ta", "4f", "1/3", "2/3", 0.5904], ["Al", "2c", "1/3", "2/3", 0.25], ["C", "2a", 0, 0, 0]], "relaxed_in": "r²SCAN", "starting_structure": "a calculated one from the Materials Project"}, "values": {"conductivity_W_per_m_K": 40, "conductivity_by_axis_W_per_m_K": {"a": 49, "b": 49, "c": 22}, "isotopically_pure_conductivity_W_per_m_K": 40, "conductivity_in_100_nm_grains_W_per_m_K": 19, "lattice_thermal_diffusivity_mm2_per_s": 17, "isochoric_heat_capacity_MJ_per_m3_K": 2.36, "heat_carriers": {"median_free_path_nm": 100, "median_speed_km_per_s": 2.4, "median_lifetime_ps": 44, "percent_of_heat_capacity_that_carries_half_the_heat": 4.8}, "heat_carriers_along_the_best_direction": {"median_speed_km_per_s": 1.9, "median_lifetime_ps": 43, "percent_of_heat_capacity_that_carries_half_the_heat": 3.1}, "heat_carriers_along_the_worst_direction": {"median_speed_km_per_s": 2.1, "median_lifetime_ps": 53, "percent_of_heat_capacity_that_carries_half_the_heat": 0.53}, "frequency_below_which_heat_is_carried_cm-1": {"50%": 110, "90%": 170}, "percent_of_heat_by_frequency_cm-1": {"0 to 40": 13, "40 to 60": 9, "60 to 80": 11, "80 to 100": 10, "100 to 120": 15, "120 to 140": 15, "140 to 160": 11, "160 to 180": 9, "180 to 200": 4, "over 200": 3}, "percent_of_heat_by_branch": {"1": 13, "2": 15, "3": 16, "4": 8, "5": 12, "6": 8, "7 to 24": 28}, "modes_that_carry_the_most_heat": [{"branch": 3, "at": "q = (1/19, 0, 0)", "equivalent_wavevectors": 6, "frequency_cm-1": 36, "speed_km_per_s": 5.3, "lifetime_ps": 190, "percent_of_heat": 3.2}, {"branch": 3, "at": "q = (1/19, 0, 1/5)", "equivalent_wavevectors": 12, "frequency_cm-1": 46, "speed_km_per_s": 5.3, "lifetime_ps": 78, "percent_of_heat": 2.1}, {"branch": 1, "at": "q = (1/19, 0, 1/5)", "equivalent_wavevectors": 12, "frequency_cm-1": 26, "speed_km_per_s": 3.1, "lifetime_ps": 220, "percent_of_heat": 2.0}, {"branch": 2, "at": "q = (1/19, 0, 1/5)", "equivalent_wavevectors": 12, "frequency_cm-1": 27, "speed_km_per_s": 3.3, "lifetime_ps": 160, "percent_of_heat": 1.7}, {"branch": 3, "at": "q = (0, 0, 1/5)", "equivalent_wavevectors": 2, "frequency_cm-1": 26, "speed_km_per_s": 5.4, "lifetime_ps": 300, "percent_of_heat": 1.3}, {"branch": 2, "at": "q = (1/19, 0, 0)", "equivalent_wavevectors": 6, "frequency_cm-1": 24, "speed_km_per_s": 3.6, "lifetime_ps": 140, "percent_of_heat": 1.1}, {"branch": 1, "at": "q = (1/19, 0, 0)", "equivalent_wavevectors": 6, "frequency_cm-1": 21, "speed_km_per_s": 3.2, "lifetime_ps": 180, "percent_of_heat": 1.1}, {"branch": 5, "at": "q = (2/19, 1/19, 1/5)", "equivalent_wavevectors": 24, "frequency_cm-1": 92, "speed_km_per_s": 4.2, "lifetime_ps": 44, "percent_of_heat": 1.1}], "heat_capacity_weighted_anharmonic_linewidth_percent_of_frequency": 0.44, "cubic_forces_at_classical_thermal_displacements_percent_of_harmonic": 12, "four_phonon_percent_of_heat_carrying_phonons_scattering": 5, "tunnelling_percent_of_conductivity": 0}, "measured": ["Measured: thermal conductivity 28 W/(m K) (300 K).", "Measured: thermal conductivity 28.4 W/(m K) (298 K)."], "ground_state": {"method": "r²SCAN", "program": "dft", "energy_above_hull_meV_per_atom": 5, "magnetic_order": "none"}, "notes_on_the_results": {"notes": ["Its phonons live so long that scattering by electrons, which is left out, may well dominate. So the conductivity may be several times too high, and fall too fast with temperature.", "The conductivity would be 7% higher without four-phonon scattering, and 5% lower in the relaxation-time approximation.", "Our own correction for the longest sound waves, which phono3py's mesh samples poorly, gives 6% of the conductivity.", "A separate calculation of its harmonic spectrum, by frozen waves, found no imaginary mode at its own wavevectors."]}, "run_times": {"this_property": ["Drawing of randomly displaced supercells: 1 s on 4 vCPUs (Intel Xeon).", "r²SCAN single point, 82 runs: from 6 s (24 atoms, 50 k-points) to 54 s (40 atoms, 105 k-points) on 16 vCPUs, summing to 26 min.", "phono3py and FourPhonon, phonon Boltzmann transport with three-phonon scattering and randomly sampled four-phonon processes, after a fit of force constants to given forces (8 atoms, 1,805 three-phonon q-points): 4.5 min on 16 vCPUs (AMD EPYC).", "Together these used 8.1 vCPU-hours."]}}